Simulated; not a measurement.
{"formula": "SrHoCuS3", "space_group": "Cmcm", "property": "relaxed structure and formation energy", "method": {"name": "r²SCAN", "program": "our DFT code", "known_error": "On compounds of trivalent lanthanides with 4f in the core in our tests, it missed measured volumes by 1.5% and five formation enthalpies by 0.1 eV per atom on average. Its competing phases and elements may have used any of our builds. Put on one zero, their energies agreed within 0.13 meV per atom in nine of ten, but about one magnetic run in fifty ended in another state."}, "notes": ["A learned potential took the relaxation's first steps, and DFT finished it. No distortion of lower symmetry was looked for, except any that an order of spins or orbitals brings, so the crystal may be unstable against one.", "The hull is built from a list of measured and predicted phases of these elements, in the same method. Most of those were relaxed by a learned potential and then loosely by DFT, which in a few left the potential's cell as it was.", "A label such as S1 counts that element's sites, in the structure's order.", "Ho is calculated as trivalent, with its 4f electrons held in the core, so their moment and levels are left out. Its PAW file is pslibrary's, regenerated with an added f projector that was set by agreement with VASP.", "Holding 4f in the core leaves false steps in formation energy from one lanthanide to the next. The energy above the hull mostly cancels these steps. A frozen 4f shell overstates the lanthanides' contraction. In our r²SCAN tests against measured cells, insulators' volumes were typically 2% too large with Pr or Nd and 1 to 2% too small with Dy to Tm, against 0.5% too large with Y, La or Lu.", "r²SCAN puts Cu's and Ag's filled d levels too high, so such a compound's gap is typically 0.6 to 1.1 eV too narrow, and can close."], "structure": {"cell": {"a": 3.92, "b": 13.002, "c": 10.147}, "sites": [["Sr", "4c", 0, 0.2516, 0.25], ["Ho", "4a", 0, 0, 0], ["Cu", "4c", 0, 0.5276, 0.25], ["S", "4c", 0, 0.9247, 0.25], ["S", "8f", 0, 0.3643, 0.5686]], "relaxed_in": "r²SCAN", "before_relaxation": {"source": "a calculated one, made by putting other elements into a structure from the Materials Project or the Crystallography Open Database and relaxing it with the learned potential PET-OMat", "space_group": "Cmcm", "cell": {"a": 3.925, "b": 13.029, "c": 10.192}, "sites": [["Sr", "4c", 0, 0.2507, 0.25], ["Ho", "4a", 0, 0, 0], ["Cu", "4c", 0, 0.5277, 0.25], ["S", "4c", 0, 0.9243, 0.25], ["S", "8f", 0, 0.3637, 0.5684]]}}, "values": {"formation_energy_eV_per_atom": -1.96, "energy_above_hull_meV_per_atom": 0, "band_gap_eV": 1.54, "gap_is_direct": false, "least_direct_gap_eV": 1.72, "density_g_per_cm3": 5.29, "volume_Å3_per_atom": 21.55, "magnetic_order_without_4f_moments": "none", "dimensions_of_bonding": 3, "is_polar": false, "nearest_neighbours_Å": {"Cu–S": 2.32, "Ho–S": 2.72, "Sr–S": 2.98}, "neighbours": {"Sr": "8 S (2 at 2.98, 4 at 3.08 and 2 at 3.55 Å) and 3 Cu (2 at 3.51 and 1 at 3.59 Å) [1 more S at 4.25 Å]", "Ho": "6 S (2 at 2.72 and 4 at 2.73 Å) and 4 Cu at 3.23 Å [HoS₆ octahedron]", "Cu": "4 S (2 at 2.32 and 2 at 2.37 Å) and 4 Ho at 3.23 Å [CuS₄ tetrahedron, angles 105 to 111°]", "S1": "2 Cu at 2.37 Å (111° apart), 2 Ho at 2.72 Å and 2 Sr at 2.98 Å", "S2": "1 Cu at 2.32 Å, 2 Ho at 2.73 Å and 3 Sr (2 at 3.08 and 1 at 3.55 Å)"}, "shortest_distances_of_other_pairs_Å": {"Sr–Sr": 3.92, "Ho–Ho": 3.92, "Cu–Cu": 3.92}, "lowest_mixture_of_other_formulas": [{"formula": "SrHo2S4", "space_group": "Pnma", "share_of_atoms": 0.583, "formation_energy_eV_per_atom": -2.468, "structure_is_from": "the Materials Project"}, {"formula": "Cu3S2", "space_group": "P-42_1m", "share_of_atoms": 0.208, "formation_energy_eV_per_atom": -0.267, "structure_is_by_analogy": true}, {"formula": "SrS", "space_group": "Fm-3m", "share_of_atoms": 0.167, "formation_energy_eV_per_atom": -2.464, "structure_is_from": "the Materials Project"}, {"formula": "Cu", "share_of_atoms": 0.042}], "energy_above_that_mixture_meV_per_atom": -54}, "notes_on_the_results": {"notes": ["Through its 8 S, Sr shares faces with 2 Sr, edges with 4 Sr, 6 Ho and 3 Cu, and corners with 4 Ho and 4 Cu. Through its 6 S, Ho shares edges with 6 Sr, 2 Ho and 4 Cu, and corners with 4 Sr and 2 Ho (Ho–S–Ho 138°). Through its 4 S, Cu shares edges with 3 Sr and 4 Ho, and corners with 4 Sr and 2 Cu (Cu–S–Cu 111°).", "The formation energy is relative to fcc Sr (ferromagnetic in r²SCAN, unlike the real metal; the moments lower that metal by about 8 meV per Sr atom), hcp Ho (taken without spin, though weak 5d moments would lower that metal by about 20 meV per atom in r²SCAN with 4f frozen), fcc Cu and orthorhombic S₈.", "Another structure of this formula, one built by analogy with a form of SrGdCuS₃, in space group Pnma, lies 1 meV per atom below the crystal, which counts as a tie, and has nearly the same volume.", "The relaxed crystal is itself among the listed phases, one built by analogy with a form of SrLuCuS₃.", "No moments survive from a start with parallel spins.", "The band gap is indirect, from Γ to the zone-boundary point k = (0, 1, 0). The least direct gap lies at the zone-boundary point k = (0, 1, 0). Here k is in the reciprocal axes of the conventional cell."]}, "run_times": {"relaxation_and_ground_state": ["The learned potential PET-OMat, first guess at the structure, which DFT may not use (12 atoms): 8 s on 4 vCPUs (Intel Xeon).", "Our DFT code, r²SCAN single point, 2 runs (12 atoms): 15 s (48 k-points, spin-polarised) and 23 s (180 k-points) on 4 vCPUs (Intel Xeon).", "Our DFT code, r²SCAN relaxation (12 atoms, 48 k-points, 6 steps): 21 s on 4 vCPUs (Intel Xeon).", "Our DFT code, r²SCAN single point with band energies, 2 runs (12 atoms, 48 k-points): 19 s (bands at 8 k-points) and 32 s (bands at 50 k-points) on 4 vCPUs (Intel Xeon).", "Together these used 7.9 vCPU-minutes."]}}